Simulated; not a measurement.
{"material": "amorphous SiO₂/largely crystalline HfO₂ with an oxide layer of 75% Po and 25% La", "family": "dipole layers between amorphous silica and largely crystalline hafnia", "design": {"dopant": "La", "codopant": "Po", "share": 75}, "added_cations_1e14_per_cm2": {"La": 1.81, "Po": 5.44}, "method": "Learned potentials made this structure. NEP89 quenched the two films, and PET-MAD relaxed them, and then, with every mass set to 25 u, melted the middle of the stack at 5000 K, held it at 3200 K for 4.5 ps, cooled it to 1400 K in 9 ps and then to 100 K, and relaxed it. r²SCAN at 500 eV (PAW, Γ point, dipole correction) then relaxed it for up to 12 steps, towards 0.12 eV/Å. Atoms tagged 0 stayed where the potentials put them, and those tagged 2 moved as one body. The undoped stacks' and crystalline oxides' values were calculated beforehand in the DFT code, with the same PAW files. A threshold shift is the vacuum step of a blank, which is the same stack with a layer of HfO₂, less this stack's.", "check_against_measurements": "This method missed its check: for six elements, differences between mean shifts were 0.32 V off, where 0.25 was allowed and predicting no change gives 0.44. That supports a large change's direction, and not its size. The other quantities are unchecked. No measured shift was compared for Po.", "limits": "There is no silicon channel, gate metal or fixed charge, and the layer was put at the interface by hand. The potentials have no explicit long-range electrostatics. PET-MAD's energies favour large dipoles more than r²SCAN's do, so it probably exaggerates differences between layers. The slab's free faces can set its gap. The melt's height is fixed by an assumed volume for each oxide, which the added thickness mostly repeats.", "note": "This is one small glass. Its step scatters from glass to glass by 0.6 to 1.2 V, depending on the layer, so only the mean of many is a prediction. A state's shares are as the DFT code divides it among the atoms, and another division would give other shares.", "zero_of_the_shifts": "The blank only adds HfO₂ to HfO₂, which should shift nothing, yet its vacuum step lies 0.26 ± 0.05 V from that of the stack with no layer, for an unknown cause. So the zero of these shifts is unsure by about that much, and those from the blank were mostly more negative than the measured ones.", "threshold_shift_of_all_cells_V": {"mean": -0.697, "standard_error": 0.066, "cells": 127, "mean_from_the_stack_with_no_layer": -0.438}, "r2SCAN": {"vacuum_step_hafnia_less_silica_eV": 0.283, "slab_gap_eV": 2.544, "highest_filled_state_shares": {"O": 0.93, "Si": 0.01, "Hf": 0.05, "Po": 0.01, "La": 0.0}, "lowest_empty_state_shares": {"O": 0.47, "Si": 0.01, "Hf": 0.04, "Po": 0.48, "La": 0.0}, "threshold_shift_V": -1.167, "largest_force_left_eV_per_angstrom": 1.199, "dopants": {"La": {"effective_coordination_number": 4.6, "oxygen_bond_angstrom": 2.358, "share_of_its_oxygens_on_Si": 0.22, "share_of_its_oxygens_on_Hf": 0.67}, "Po": {"effective_coordination_number": 4.04, "oxygen_bond_angstrom": 2.116, "share_of_its_oxygens_on_Si": 0.29, "share_of_its_oxygens_on_Hf": 0.71}}, "Si_O_Si_bridges": 42, "oxygens_on_one_Si": 12, "O_O_bonds": 0}, "structure_from_the_learned_potentials": {"cell_angstrom": [10.5, 10.5, 30.0], "elements": "O Si O O O O Si O O O Si O O Si O O Si Si Si O O Si O O O Si Si O Si O O O Si O O Si Si O O Si O Si O Si O O O O Si Si O O Si O O Si O O Si O O O O O O O Si O O O Si O O O Hf O O O O O Hf O O Hf O O Hf O O O Hf O O O Hf O O O Hf O Hf O O O O O O O O O O O Hf O O Hf Hf Hf O O Hf O O Hf Hf Hf Hf Hf Hf Hf O O O Hf Hf Hf O O O O O O Hf O O O O Po Po Po O O O La Po O O O La O Po O O O O O Po", "tags": "01001000101100110111010010110011010010011000100000010010000101110110111111221222111211221221211221211122211212222211212222212122211111112111121211111111111111111111111", "positions_angstrom": [[7.891, 5.193, 6.564], [9.313, 1.823, 10.654], [6.822, 0.282, 8.293], [1.609, 0.13, 8.244], [1.776, 2.124, 10.429], [0.536, 1.276, 6.122], [8.693, 3.921, 7.228], [8.406, 7.182, 8.265], [3.292, 9.776, 11.644], [0.491, 7.145, 8.157], [8.837, 4.777, 10.285], [7.79, 1.756, 10.112], [2.058, 3.404, 5.614], [9.74, 7.282, 9.203], [9.842, 6.081, 10.324], [6.602, 8.334, 10.132], [4.563, 2.6, 8.502], [2.483, 8.367, 11.609], [1.672, 4.33, 13.287], [7.434, 5.531, 10.714], [5.439, 8.671, 7.997], [9.924, 9.367, 11.489], [3.94, 5.146, 5.475], [1.858, 6.798, 5.884], [4.973, 6.205, 10.071], [4.308, 0.776, 6.173], [6.305, 6.838, 10.786], [0.95, 8.844, 11.823], [6.03, 9.64, 9.147], [7.02, 7.79, 6.091], [5.69, 9.607, 12.777], [7.074, 8.456, 15.182], [7.302, 1.797, 8.559], [9.705, 8.722, 9.968], [4.41, 7.724, 5.729], [0.564, 7.515, 6.561], [1.336, 5.224, 17.81], [9.622, 7.086, 5.933], [4.414, 2.258, 5.425], [2.724, 3.467, 10.586], [9.73, 0.534, 11.568], [1.221, 1.483, 9.046], [6.127, 2.892, 8.6], [3.434, 6.524, 6.211], [2.714, 5.009, 14.333], [3.928, 3.719, 7.548], [5.436, 10.142, 5.816], [4.317, 1.161, 7.765], [8.194, 6.815, 6.684], [3.628, 3.622, 5.959], [8.135, 2.38, 7.275], [4.673, 1.269, 18.875], [0.884, 2.815, 6.543], [3.536, 6.479, 7.821], [10.124, 1.495, 9.281], [1.424, 10.497, 6.622], [8.848, 4.271, 8.788], [2.868, 0.084, 5.886], [5.616, 8.594, 6.38], [9.372, 3.451, 11.133], [0.703, 9.109, 6.303], [1.577, 3.861, 18.58], [2.746, 3.704, 12.178], [5.267, 0.05, 10.249], [10.112, 3.799, 6.454], [4.113, 2.818, 10.036], [3.449, 6.293, 9.454], [1.507, 2.741, 8.059], [2.611, 4.92, 9.848], [8.488, 1.118, 18.905], [4.753, 10.442, 11.798], [2.727, 7.566, 10.195], [3.215, 3.55, 20.594], [5.177, 6.389, 18.681], [10.053, 0.703, 23.046], [8.306, 10.086, 22.759], [10.014, 3.388, 20.433], [6.554, 9.764, 24.571], [8.304, 7.363, 22.567], [8.301, 2.113, 22.559], [6.473, 4.917, 18.734], [9.012, 9.646, 17.31], [3.064, 2.665, 15.928], [4.802, 8.617, 24.148], [10.075, 6.247, 21.005], [6.614, 3.4, 20.056], [1.302, 8.619, 24.152], [1.302, 4.84, 22.761], [0.069, 4.825, 16.754], [4.802, 10.087, 22.756], [8.302, 3.364, 24.145], [6.549, 0.973, 20.938], [8.303, 4.838, 22.759], [3.037, 0.994, 20.91], [8.283, 7.159, 20.418], [3.054, 2.072, 24.515], [3.057, 7.323, 24.524], [1.549, 0.584, 15.131], [6.553, 5.952, 23.05], [3.29, 10.22, 17.13], [7.612, 2.937, 15.412], [8.15, 6.084, 18.73], [4.8, 4.839, 22.76], [6.549, 7.324, 24.519], [6.552, 2.072, 24.513], [7.403, 2.479, 13.273], [1.474, 9.235, 19.588], [4.799, 7.364, 22.564], [2.993, 6.663, 20.829], [4.8, 2.113, 22.559], [10.049, 2.07, 24.518], [1.302, 10.088, 22.758], [3.052, 0.703, 23.044], [1.299, 7.366, 22.569], [9.986, 0.796, 20.943], [8.389, 2.297, 20.496], [8.304, 8.616, 24.15], [4.088, 4.393, 16.067], [3.051, 9.765, 24.572], [1.299, 2.115, 22.562], [4.801, 3.364, 24.145], [10.054, 9.763, 24.575], [10.05, 7.321, 24.527], [1.141, 7.396, 20.371], [10.052, 5.954, 23.053], [1.398, 2.702, 20.272], [1.301, 3.366, 24.147], [6.554, 0.701, 23.044], [3.051, 5.954, 23.052], [3.009, 10.492, 19.125], [3.045, 7.396, 12.798], [5.517, 3.515, 14.726], [9.598, 8.598, 19.946], [5.596, 8.045, 13.994], [4.918, 7.362, 20.341], [4.786, 2.395, 20.496], [6.552, 4.512, 24.573], [6.531, 6.015, 20.924], [6.767, 8.486, 20.181], [4.563, 6.489, 15.106], [5.074, 3.951, 17.611], [10.052, 4.511, 24.575], [10.127, 10.352, 19.18], [3.05, 4.512, 24.575], [0.704, 5.421, 12.689], [6.224, 6.914, 12.412], [8.964, 8.696, 12.553], [3.598, 0.524, 15.383], [5.658, 3.178, 12.7], [0.838, 2.397, 15.94], [6.958, 0.92, 15.927], [4.598, 1.424, 12.507], [3.848, 8.949, 14.774], [6.485, 10.271, 18.846], [2.596, 7.101, 14.866], [2.604, 5.589, 16.826], [1.211, 1.204, 18.813], [9.326, 1.859, 15.459], [9.247, 6.478, 13.104], [10.048, 7.142, 15.112], [8.902, 5.972, 16.44], [8.416, 4.802, 14.716], [7.608, 4.105, 17.053], [4.333, 9.09, 19.538], [0.948, 6.549, 18.592], [0.869, 3.127, 14.032], [8.471, 10.092, 15.441]]}, "structure_after_r2SCAN": {"cell_angstrom": [10.5, 10.5, 30.0], "elements": "O Si O O O O Si O O O Si O O Si O O Si Si Si O O Si O O O Si Si O Si O O O Si O O Si Si O O Si O Si O Si O O O O Si Si O O Si O O Si O O Si O O O O O O O Si O O O Si O O O Hf O O O O O Hf O O Hf O O Hf O O O Hf O O O Hf O O O Hf O Hf O O O O O O O O O O O Hf O O Hf Hf Hf O O Hf O O Hf Hf Hf Hf Hf Hf Hf O O O Hf Hf Hf O O O O O O Hf O O O O Po Po Po O O O La Po O O O La O Po O O O O O Po", "tags": "01001000101100110111010010110011010010011000100000010010000101110110111111221222111211221221211221211122211212222211212222212122211111112111121211111111111111111111111", "positions_angstrom": [[7.891, 5.193, 6.564], [9.295, 1.834, 10.665], [6.822, 0.282, 8.293], [1.609, 0.13, 8.244], [1.782, 2.139, 10.426], [0.536, 1.276, 6.122], [8.693, 3.921, 7.228], [8.406, 7.182, 8.265], [3.393, 9.714, 11.708], [0.491, 7.145, 8.157], [8.833, 4.788, 10.279], [7.772, 1.763, 10.115], [2.058, 3.404, 5.614], [9.74, 7.282, 9.203], [9.845, 6.085, 10.317], [6.615, 8.34, 10.119], [4.563, 2.6, 8.502], [2.458, 8.398, 11.585], [1.706, 4.233, 13.24], [7.432, 5.535, 10.694], [5.439, 8.671, 7.997], [9.916, 9.388, 11.454], [3.94, 5.146, 5.475], [1.858, 6.798, 5.884], [4.987, 6.206, 10.044], [4.308, 0.776, 6.173], [6.306, 6.846, 10.779], [0.986, 9.036, 11.665], [6.03, 9.64, 9.147], [7.02, 7.79, 6.091], [5.852, 9.598, 12.726], [7.162, 8.578, 15.172], [7.302, 1.797, 8.559], [9.665, 8.727, 9.943], [4.41, 7.724, 5.729], [0.564, 7.515, 6.561], [1.514, 5.148, 17.64], [9.622, 7.086, 5.933], [4.414, 2.258, 5.425], [2.758, 3.464, 10.604], [9.659, 0.536, 11.572], [1.221, 1.483, 9.046], [6.127, 2.892, 8.6], [3.434, 6.524, 6.211], [2.612, 5.066, 14.306], [3.928, 3.719, 7.548], [5.436, 10.142, 5.816], [4.317, 1.161, 7.765], [8.194, 6.815, 6.684], [3.628, 3.622, 5.959], [8.135, 2.38, 7.275], [4.547, 1.467, 18.644], [0.884, 2.815, 6.543], [3.536, 6.479, 7.821], [10.123, 1.499, 9.297], [1.424, 10.497, 6.622], [8.848, 4.271, 8.788], [2.868, 0.084, 5.886], [5.616, 8.594, 6.38], [9.326, 3.454, 11.12], [0.703, 9.109, 6.303], [1.743, 3.764, 18.348], [2.874, 3.689, 12.185], [5.256, 0.043, 10.226], [10.112, 3.799, 6.454], [4.122, 2.799, 10.027], [3.459, 6.297, 9.456], [1.507, 2.741, 8.059], [2.639, 4.915, 9.851], [8.413, 1.122, 18.629], [4.847, 10.408, 11.804], [2.748, 7.582, 10.181], [3.129, 3.603, 20.467], [5.118, 6.383, 18.421], [9.989, 0.776, 22.757], [8.242, 10.16, 22.47], [9.978, 3.452, 20.066], [6.49, 9.838, 24.282], [8.24, 7.437, 22.278], [8.237, 2.187, 22.271], [6.576, 5.094, 18.548], [9.26, 9.788, 16.92], [3.167, 2.752, 15.858], [4.739, 8.691, 23.859], [9.985, 6.336, 20.702], [6.589, 3.51, 19.778], [1.238, 8.693, 23.863], [1.238, 4.914, 22.473], [0.38, 4.697, 16.459], [4.738, 10.161, 22.468], [8.238, 3.438, 23.857], [6.466, 1.094, 20.638], [8.239, 4.912, 22.47], [2.892, 1.034, 20.615], [8.23, 7.38, 20.2], [2.99, 2.146, 24.226], [2.993, 7.397, 24.235], [1.656, 0.488, 15.268], [6.489, 6.026, 22.762], [3.753, 10.206, 16.964], [7.565, 3.121, 15.524], [8.078, 6.443, 18.388], [4.736, 4.913, 22.471], [6.486, 7.398, 24.23], [6.488, 2.146, 24.224], [7.578, 2.466, 13.324], [1.435, 9.205, 19.085], [4.735, 7.438, 22.275], [2.92, 6.734, 20.506], [4.736, 2.187, 22.27], [9.985, 2.144, 24.229], [1.238, 10.162, 22.47], [2.988, 0.776, 22.756], [1.235, 7.44, 22.28], [10.021, 0.915, 20.617], [8.366, 2.343, 20.199], [8.24, 8.69, 23.861], [4.198, 4.488, 15.814], [2.987, 9.839, 24.283], [1.235, 2.189, 22.273], [4.737, 3.438, 23.856], [9.99, 9.837, 24.286], [9.986, 7.395, 24.239], [1.067, 7.448, 20.082], [9.988, 6.028, 22.764], [1.348, 2.677, 20.097], [1.237, 3.44, 23.859], [6.49, 0.775, 22.755], [2.987, 6.028, 22.763], [2.955, 10.551, 18.856], [2.723, 7.36, 12.785], [5.536, 3.584, 14.417], [9.615, 8.724, 19.756], [5.672, 8.052, 14.014], [4.84, 7.426, 20.071], [4.757, 2.539, 20.266], [6.488, 4.586, 24.284], [6.522, 6.094, 20.595], [6.672, 8.607, 19.91], [4.641, 6.462, 14.929], [5.677, 4.056, 17.002], [9.988, 4.585, 24.286], [10.103, 10.414, 18.838], [2.987, 4.586, 24.286], [0.67, 5.154, 12.506], [6.193, 6.909, 12.387], [9.044, 8.659, 12.549], [3.706, 0.534, 15.227], [5.927, 3.112, 12.53], [0.966, 2.386, 15.97], [6.879, 1.044, 15.874], [4.736, 1.404, 12.475], [3.946, 9.003, 14.589], [6.317, 10.408, 18.544], [2.498, 7.119, 14.832], [2.816, 5.666, 16.793], [1.184, 1.225, 18.434], [9.28, 2.028, 15.532], [9.427, 6.442, 13.122], [10.716, 6.97, 14.889], [9.262, 5.953, 16.474], [8.365, 5.005, 14.769], [8.141, 4.158, 17.18], [4.248, 9.179, 19.381], [0.819, 6.416, 18.337], [1.022, 2.976, 13.986], [8.402, 10.378, 15.237]]}, "run_times": ["melt and quench of 2 cells with the learned potential PET-MAD, 64 runs (167 atoms): 2,121 to 5,614 s each on 4 vCPUs (AMD EPYC, Intel Xeon).", "r²SCAN relaxation, 128 runs (167 atoms): 525 to 2,650 s each on 16 vCPUs (AMD EPYC, Intel Xeon).", "HSE06 single point, 4 runs (167 atoms): 605 to 1,013 s each on 16 vCPUs (AMD EPYC)."]}